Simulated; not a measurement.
{"formula": "InGa4Bi", "space_group": "F-43m", "property": "orbital make-up of the electronic states", "method": {"name": "r²SCAN, with Löwdin's projections of the states", "program": "our DFT code", "known_error": "In our tests on 61 crystals, our DFT code and VASP agreed within 0.05 eV on a centre and 1 point on a share nine times in ten, but another choice of orbitals often changes a share by 10 to 60% of itself, and typically moves a centre by 0.1 eV, or by 0.3 for an early metal's d and 0.7 for a metal's p."}, "notes": ["Our DFT code projects the states on free atoms' orbitals, made orthogonal by Löwdin's method, and our own script averages over energy, so counts and shares are approximate.", "A shell's centre is the mean energy of the middle 80% of its filled states, over all its element's atoms, and its marks are the means around their 10% and 90% points. Its count includes its share of the bonds, so a formally empty shell has one too.", "Energies are from the Fermi level, and states are counted down to −17 eV. A shell may have gaps between its marks, so its centre is a mean and needn't be a level. Weight in a distant band can pull a mark far out, and the centre too.", "Densities of states are of both spins, and are converged to about 5%, except beside narrow peaks and in dips. Those at the Fermi level are averaged over about 0.1 eV, so beside a steep edge they take in its tail.", "The rest of the states lies in shells that aren't named, such as most elements' outer s, or in no orbital, as between the atoms.", "These states are calculated without spin–orbit coupling, which would split Bi 6p and In 5p."], "values": {"filled_shells": {"In 5s": {"electrons_per_atom": 1.4, "centre_eV": -4.06, "lower_mark_eV": -7.5, "upper_mark_eV": -0.9}, "In 5p": {"electrons_per_atom": 1.5, "centre_eV": null, "lower_mark_eV": null, "upper_mark_eV": -0.5}, "Ga 4s": {"electrons_per_atom": 1.3, "centre_eV": -5.2, "lower_mark_eV": -9.4, "upper_mark_eV": -1.1}, "Ga 4p": {"electrons_per_atom": 1.8, "centre_eV": -4.33, "lower_mark_eV": null, "upper_mark_eV": -0.7}, "Bi 6s": {"electrons_per_atom": 1.8, "centre_eV": -10.56, "lower_mark_eV": -12.2, "upper_mark_eV": -4.2}, "Bi 6p": {"electrons_per_atom": 2.7, "centre_eV": -3.02, "lower_mark_eV": -7.5, "upper_mark_eV": -0.5}}, "states_at_the_fermi_level_per_eV_per_atom": 0.5, "mean_states_per_eV_per_atom_in_ranges_from_the_fermi_level": {"−1.5 to 0 eV": 0.41, "−0.3 to 0 eV": 0.44, "0 to 0.3 eV": 0.49, "0 to 1.5 eV": 0.47}, "shares_at_the_fermi_level_percent": {"Ga 4p": 41, "Bi 6p": 21, "Ga 4s": 18, "In 5p": 10, "In 5s": 6, "Bi 6s": 1, "the rest": 3}, "states_at_the_fermi_level_per_eV_per_atom_of_its_element": {"In 5s": 0.18, "In 5p": 0.31, "Ga 4s": 0.13, "Ga 4p": 0.31, "Bi 6s": 0.043, "Bi 6p": 0.63}}, "structure": {"cell": {"a": 8.076}, "sites": [["In", "4a", 0, 0, 0], ["Ga", "16e", 0.6257, 0.6257, 0.6257], ["Bi", "4c", 0.25, 0.25, 0.25]], "relaxed_in": "r²SCAN", "starting_structure": "a calculated one from the Alexandria database"}, "ground_state": {"method": "r²SCAN", "program": "our DFT code", "energy_above_hull_meV_per_atom": 218, "magnetic_order": "none"}, "notes_on_the_results": {"notes": ["Part of In 5p lies far down, among the s bands, which pull its lower mark down to −10.6 eV, and can pull its centre too, which comes out at −3.97 eV, so neither is given as a value.", "Part of Ga 4p lies far down, among the s bands, which pull its lower mark down to −9.8 eV, so that isn't given as a value.", "Within 1.5 eV of the Fermi level the density of states, per eV and atom and averaged over about 0.1 eV, is highest (0.53) at the upper end of that range. Within 1.5 eV of the Fermi level it is lowest (0.35) at −1.00 eV."]}, "run_times": {"this_property": ["Our DFT code, r²SCAN single point with density of states (6 atoms, 8×8×8 k-mesh, 14×14×14 k-mesh for the density of states): 35 s on 4 vCPUs (AMD EPYC)."]}}